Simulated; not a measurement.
{"formula": "ScAg", "space_group": "Pm-3m", "property": "optical response and colour of a metal", "method": {"name": "r²SCAN", "program": "dft", "known_error": "In our tests on 21 metals, its reflectance near 633 nm missed the measured one by 4 percentage points in the median, but by 19 to 28 in copper, TiN and AuAl₂, and in an earlier test by 38 in VN."}, "notes": ["The spectrum is that of independent particles, without local fields or spin–orbit coupling. The free electrons' damping isn't calculated, but taken as 0.1 eV. The transitions between bands are smeared by 0.1 eV, and their lifetimes, which would smooth peaks and dips, are left out.", "A reflectance is a flat surface's at normal incidence, and the colour is that of its mirror reflection in daylight. They and ε are means over polarisations. The film is free-standing and has that mean ε, and the sunlight is AM1.5G. The sphere is far smaller than the wavelength, and a value for a range is a mean over photon energy. The dip is the lowest clear local minimum from 390 to 750 nm, and its place is only rough.", "r²SCAN puts the filled d bands of Ag too high, so any transitions from them begin too low, in a true metal by some tenths of an eV.", "The lowest plasmon is taken as the first energy at which ε₁ rises through zero with an ε₂ under 2, or under 5 if that zero is sharp. The strongest peak of energy loss can lie far higher."], "structure": {"cell": {"a": 3.415}, "sites": [["Sc", "1a", 0, 0, 0], ["Ag", "1b", 0.5, 0.5, 0.5]], "relaxed_in": "r²SCAN", "starting_structure": "a measured one from the Crystallography Open Database"}, "values": {"unscreened_plasma_energy_of_free_electrons_eV": 5.38, "lowest_plasmon_eV": 3.92, "interband_onset_eV": null, "width_of_clear_window_above_plasmon_eV": 0.0, "reflectance_percent": {"450 nm": 38, "550 nm": 31, "633 nm": 42, "650 nm": 46}, "permittivity_at_633_nm": {"ε1": -1.9, "ε2": 6.1}, "dip_in_reflectance": {"wavelength_nm": 540, "reflectance_percent": 31}, "interband_ε2": {"0.5 eV": 71, "0.75 eV": 16, "1 eV": 6.6, "1.25 eV": 7.5, "1.5 eV": 6.9, "2 eV": 5.7, "3 eV": 8.0, "5 eV": 5.4}, "plasmonic_quality_−ε1/ε2_at_633_nm": 0.31, "colour_CIELAB": {"L*": 65, "a*": 9, "b*": -5, "C*": 10}, "sunlight_absorbed_by_an_opaque_piece_percent": 42, "daylight_through_a_10_nm_film_percent": 52, "absorption_of_a_small_sphere_in_water_um2_per_um3": {"400 to 700 nm": 27, "700 to 1350 nm": 11}, "mean_interband_ε2_from_800_to_2500_nm": 15}, "ground_state": {"method": "r²SCAN", "program": "dft", "energy_above_hull_meV_per_atom": 0, "magnetic_order": "none"}, "notes_on_the_results": {"notes": ["The mean ε₁ first rises through zero at 2.12 eV, but with an ε₂ of 6.1 that is too damped to count as a plasmon. The lowest zero that is sharp, or has little loss, is the plasmon at 3.92 eV.", "Up to 8 eV, the mean ε₂ of the transitions between bands has local peaks of 8.8 at 2.7 eV and 15 at 6.4 eV. It is already over 1 at 0.3 eV, the lowest energy that is looked at, so no onset is given. It is over 1 at the plasmon, so no clear window, in which it would stay under 1, opens there.", "Between 0.5 and 5 eV, a small sphere of it in water absorbs with its most prominent peak at 3.84 eV, where its cross-section for each volume is 65 μm² per μm³ and ε is −0.82 + 4.8i. The sphere's plasmon needs ε₁ near −3.5 and a small ε₂."]}, "run_times": {"this_property": ["r²SCAN single point with independent-particle optics (2 atoms, 1,458 k-points, 18 empty bands): 11 s on 4 vCPUs (AMD EPYC)."]}}